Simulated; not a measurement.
{"formula": "Tl2BiPuS4", "space_group": "P2/m", "property": "electric field gradients and quadrupole couplings", "method": {"name": "r²SCAN+rVV10", "program": "dft", "known_error": "In our tests on 74 crystals, none a known magnet or with a U, 83 quadrupole couplings lay typically 10% from the measured ones, but small ones can be far off, and in four salts with nearly degenerate d orbitals Fe's Mössbauer splittings were mostly 1.6 to 3 times too large."}, "notes": ["The gradients are for atoms at rest. Vzz is the tensor's principal value of largest size. A coupling is the size of eQVzz/h, for the isotope's tabulated quadrupole moment Q (Stone, IAEA, INDC(NDS)-0833, 2021, and for Bi arXiv:2503.19488). A site's number counts its element's sites in the structure's order. The gradients are calculated with harder PAW data than usual, which can change the gradients at elements other than Bi by about a tenth.", "Spin–orbit coupling is left out, which can move the gradients at and beside Tl, Bi and Pu. In our tests it moved some heavy elements' by next to nothing, and Bi's in Bi₂Se₃ by over half.", "The gradients are those of the magnetic state, whose order, uneven filling of the orbitals or slight distortion can give a site a gradient or an asymmetry that the structure's symmetry forbids. Where it makes a site's atoms differ, the largest is given. An NQR line leaves out the hyperfine field of that order, which would split it.", "The remaining notes are on the crystal's structure and ground state.", "A partly filled 5f shell has several states in r²SCAN, and a calculation can end in one that is up to 0.1 eV per atom above the lowest, with another gap and another ranking of the magnetic orders.", "r²SCAN puts the filled 5f levels of plutonium too high and the empty ones too low, so the real gap may be much wider than r²SCAN's.", "The ground state's two gaps alone don't show whether spin–orbit coupling has inverted the bands.", "With spin–orbit coupling a gap in r²SCAN+rVV10 is usually too narrow, unless the bands are inverted, so it needn't be nearer the real one than the gap without.", "r²SCAN+rVV10 can choose the wrong magnetic order, or give one to a crystal that really has none."], "caution": "The crystal's structure or ground state is in some doubt; see the notes after the results.", "structure": {"cell": {"a": 7.095, "b": 4.12, "c": 7.73, "beta": 107.94}, "sites": [["Tl", "1a", 0, 0, 0], ["Tl", "1e", 0.5, 0.5, 0], ["Bi", "1f", 0, 0.5, 0.5], ["Pu", "1g", 0.5, 0, 0.5], ["S", "2m", 0.2399, 0, 0.7086], ["S", "2n", 0.2691, 0.5, 0.2948]], "relaxed_in": "r²SCAN+rVV10", "starting_structure": "a calculated one from the Alexandria database"}, "values": {"sites": {"Tl1": {"Vzz_1e21_V_per_m2": -5.9, "asymmetry": 0.12}, "Tl2": {"Vzz_1e21_V_per_m2": -5.6, "asymmetry": 0.13}, "Bi": {"Vzz_1e21_V_per_m2": 6.12, "asymmetry": 0.61, "Vzz_axis": "at 39° to its shortest bond (to S)", "isotope": "209Bi", "quadrupole_coupling_size_MHz": 62.4, "highest_NQR_line_MHz": 10.1}, "Pu": {"Vzz_1e21_V_per_m2": null}, "S1": {"Vzz_1e21_V_per_m2": -5.68, "asymmetry": 0.13, "isotope": "33S", "quadrupole_coupling_size_MHz": 9.53, "highest_NQR_line_MHz": 4.78}, "S2": {"Vzz_1e21_V_per_m2": 6.17, "asymmetry": 0.42, "isotope": "33S", "quadrupole_coupling_size_MHz": 10.4, "highest_NQR_line_MHz": 5.33}}}, "ground_state": {"method": "r²SCAN+rVV10", "program": "dft", "energy_above_hull_meV_per_atom": 0, "magnetic_order": "antiferromagnetic"}, "notes_on_the_results": {"notes": ["In 10²¹ V/m², Vzz comes out as +12.4 (asymmetry 0.58) at Pu. That isn't given as a value, since the f shell may be partly filled, and this calculation can't be relied on for which of its orbitals are filled.", "By Löwdin's projections, Bi's p orbital along the axis of Vzz holds 0.68 electrons, and the two across it 0.71 each on average. These counts move charge from anions to cations, so they compare only between sites with like neighbours, and to about 0.03 electron. In our tests an imbalance of under 0.2 electron followed the gradient poorly.", "The remaining notes are on the crystal's structure and ground state.", "The ground state's moments on plutonium are the spins alone, without the orbital moments that spin–orbit coupling brings. The real moments on plutonium, and their order, may be quite different, or they may vanish."]}, "run_times": {"this_property": ["r²SCAN+rVV10 single point with electric field gradients (16 atoms, 105 k-points, spin-polarised, 800 eV cutoff): 2.8 min on 16 vCPUs (Intel Xeon).", "r²SCAN+rVV10 single point (16 atoms, 105 k-points, spin-polarised): 62 s on 16 vCPUs (Intel Xeon).", "Together these used 62 vCPU-minutes."]}}